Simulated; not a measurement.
{"formula": "ScPSe4", "space_group": "C2/m", "property": "lattice thermal conductivity", "of": {"temperature_K": 600}, "method": {"name": "the phonons' Boltzmann equation with three-phonon, four-phonon and isotope scattering, and wave-like tunnelling between branches, on forces from r²SCAN+rVV10", "program": "The DFT code, phono3py 4.13 and FourPhonon 1.3, with our own scripts for the force constants", "known_error": "In our test of r²SCAN+rVV10 near 300 K on 14 crystals of layers or chains, and none of molecules, it was typically a factor of 1.4 from the measured value, and mostly too high."}, "notes": ["The crystal is taken as perfectly ordered, and any mixing of its elements on one kind of site, as in a solid solution, would usually lower the conductivity, and greatly if their masses differ widely.", "The conductivity is a mean over directions, for the perfect lattice as it is at 0 K, whether or not that survives to this temperature.", "The force constants were fitted to the forces in 118 randomly displaced supercells, with Born charges found by perturbation theory with r²SCAN.", "Across weak bonds the value is the least sure: in three layered crystals, other random supercells moved it by 11 to 24%, and the ratio of the best direction to the worst by up to 37%.", "The strongest bonds set the cubic forces' share, which says little of a loosely held atom.", "The carriers' medians are weighted by the heat that each mode carries, and that of the free path needn't be the product of the other two. These medians follow whichever modes still carry the heat, so more scattering can raise them.", "The carriers' speed along a direction is only its part that way, and the figures that name no direction are of the mean.", "Branches are counted from the lowest at each wavevector.", "The phonons' mesh has 810 wavevectors, and a listed mode's share of the heat is that of all its equivalent wavevectors together. The modes nearest Γ also stand for the longer waves that the mesh misses, so their shares, and those of the lowest frequencies, depend on the mesh. The four-phonon rates are sampled at random, so the lifetime and share of a mode that is scattered mostly that way can be far off.", "Tunnelling between branches is in the conductivity, and is left out of the shares of the heat and of the medians.", "An element's sites are numbered in the order in which the structure lists them.", "Wavevectors q are in the reciprocal axes of the conventional cell."], "caution": "The crystal's structure or ground state is in some doubt; see the notes after the results.", "structure": {"cell": {"a": 11.754, "b": 7.956, "c": 6.62, "beta": 91.26}, "sites": [["Sc", "4g", 0, 0.2467, 0], ["P", "4i", 0.1996, 0, 0.8262], ["Se", "4i", 0.1424, 0, 0.1448], ["Se", "4i", 0.3922, 0, 0.785], ["Se", "8j", 0.1308, 0.2254, 0.6799]], "relaxed_in": "r²SCAN+rVV10", "starting_structure": "a calculated one from the Open Quantum Materials Database"}, "values": {"conductivity_W_per_m_K": 0.92, "conductivity_by_axis_W_per_m_K": {"a": 1.6, "b": 0.84, "c": 0.37}, "isotopically_pure_conductivity_W_per_m_K": 0.93, "conductivity_in_100_nm_grains_W_per_m_K": 0.81, "conductivity_by_axis_within_one_100_nm_grain_W_per_m_K": {"a": 1.4, "b": 0.74, "c": 0.31}, "frequency_below_which_heat_is_carried_in_100_nm_grains_cm-1": {"50%": 41, "90%": 134}, "percent_of_heat_by_the_lowest_three_branches_in_100_nm_grains": 56, "lattice_thermal_diffusivity_mm2_per_s": 0.59, "isochoric_heat_capacity_MJ_per_m3_K": 1.57, "heat_carriers": {"median_free_path_nm": 6.8, "median_speed_km_per_s": 1.5, "median_lifetime_ps": 4.5, "percent_of_heat_capacity_that_carries_half_the_heat": 2.1}, "heat_carriers_along_the_best_direction": {"median_speed_km_per_s": 1.3, "median_lifetime_ps": 4.1, "percent_of_heat_capacity_that_carries_half_the_heat": 1.8}, "heat_carriers_along_the_worst_direction": {"median_speed_km_per_s": 1.1, "median_lifetime_ps": 8.9, "percent_of_heat_capacity_that_carries_half_the_heat": 0.26}, "frequency_below_which_heat_is_carried_cm-1": {"50%": 35, "90%": 130}, "percent_of_heat_by_frequency_cm-1": {"0 to 20": 22, "20 to 40": 33, "40 to 60": 13, "60 to 80": 10, "80 to 100": 6, "100 to 120": 3, "120 to 140": 6, "140 to 160": 3, "over 160": 4}, "percent_of_heat_by_branch": {"1": 20, "2": 23, "3": 19, "4": 5, "5": 2, "6": 3, "7 to 36": 27}, "modes_that_carry_the_most_heat": [{"branch": 3, "at": "q = (1/5, 0, 0)", "equivalent_wavevectors": 2, "frequency_cm-1": 24, "speed_km_per_s": 4.0, "lifetime_ps": 16, "percent_of_heat": 2.3}, {"branch": 2, "at": "q = (0, 1/9, 0)", "equivalent_wavevectors": 2, "frequency_cm-1": 12, "speed_km_per_s": 2.5, "lifetime_ps": 48, "percent_of_heat": 1.9}, {"branch": 2, "at": "q = (1/5, 1/9, 0)", "equivalent_wavevectors": 4, "frequency_cm-1": 15, "speed_km_per_s": 2.0, "lifetime_ps": 32, "percent_of_heat": 1.9}, {"branch": 3, "at": "q = (0, 1/9, 0)", "equivalent_wavevectors": 2, "frequency_cm-1": 15, "speed_km_per_s": 3.2, "lifetime_ps": 27, "percent_of_heat": 1.8}, {"branch": 2, "at": "q = (0, 1/9, 1/9)", "equivalent_wavevectors": 4, "frequency_cm-1": 16, "speed_km_per_s": 2.3, "lifetime_ps": 19, "percent_of_heat": 1.4}, {"branch": 3, "at": "q = (0, 0, 1/9)", "equivalent_wavevectors": 2, "frequency_cm-1": 14, "speed_km_per_s": 2.4, "lifetime_ps": 25, "percent_of_heat": 1.3}, {"branch": 2, "at": "q = (1/5, 0, 0)", "equivalent_wavevectors": 2, "frequency_cm-1": 13, "speed_km_per_s": 2.2, "lifetime_ps": 28, "percent_of_heat": 1.2}, {"branch": 3, "at": "q = (0, 1/9, 1/9)", "equivalent_wavevectors": 4, "frequency_cm-1": 18, "speed_km_per_s": 2.5, "lifetime_ps": 14, "percent_of_heat": 1.2}], "heat_capacity_weighted_anharmonic_linewidth_percent_of_frequency": 3.8, "cubic_forces_at_classical_thermal_displacements_percent_of_harmonic": 26, "four_phonon_percent_of_heat_carrying_phonons_scattering": 20, "tunnelling_percent_of_conductivity": 17}, "ground_state": {"method": "r²SCAN+rVV10", "program": "dft", "energy_above_hull_meV_per_atom": 0, "magnetic_order": "none"}, "notes_on_the_results": {"notes": ["The conductivity would be 26% higher without four-phonon scattering, and 2% lower in the relaxation-time approximation.", "Our own correction for the longest sound waves, which phono3py's mesh samples poorly, gives 8% of the conductivity.", "The grains' walls are taken to scatter every phonon. The conductivity in grains includes 0.16 W/(m K) of tunnelling, which was calculated again with the walls' scattering added to the modes' widths. The values by axis within one grain include tunnelling.", "Tunnelling isn't calculated again for the mean values without four-phonon scattering and with one isotope of each element, but is held at 0.15 W/(m K).", "By the fitted force constants, the lowest optical mode at Γ is 32 cm⁻¹, with 93% of its kinetic energy on Se (78% on Se3 and 10% on Se1); and the lowest mode of the waves that double the cell, at q = (0, 0, 1/2), is 18 cm⁻¹, moving the atoms mostly along b, with 82% of its kinetic energy on Se (48% on Se3 and 18% on Se1) and 10% on Sc. Under 40 cm⁻¹ the fit can be off by tens of cm⁻¹, and can hide a weak instability. A mode can be low because its atoms are heavy, so these shares needn't show which atom is held most loosely.", "A separate calculation of its harmonic spectrum, by frozen waves, found no imaginary mode at its own wavevectors.", "The remaining notes are on the crystal's structure and ground state.", "At its size, the gap in r²SCAN+rVV10 is typically 20 to 40% too narrow, by our tests, and can be under half the real one."]}, "run_times": {"this_property": ["Drawing of randomly displaced supercells: 2 s on 4 vCPUs (AMD EPYC).", "r²SCAN+rVV10 single point, 122 runs: from 6 s (36 atoms, 2×2×2 k-mesh) to 54 s (60 atoms, 9 k-points) on 16 vCPUs, summing to 36 min.", "r²SCAN DFPT permittivity and Born charges with their ground state (12 atoms, 72 k-points, further k-points of its own for the field's response): 2.6 min on 16 vCPUs (Intel Xeon).", "phono3py and FourPhonon, phonon Boltzmann transport with three-phonon scattering and randomly sampled four-phonon processes, after a fit of force constants to given forces (12 atoms, 810 three-phonon q-points): 4.8 min on 16 vCPUs (Intel Xeon).", "Together these used 12 vCPU-hours."]}}